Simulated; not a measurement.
{"formula": "La4SiSbN", "space_group": "Cmcm", "property": "orbital make-up of the electronic states", "method": {"name": "r²SCAN+rVV10, with Löwdin's projections of the states", "program": "our DFT code", "known_error": "In our tests on 61 crystals, our DFT code and VASP agreed within 0.05 eV on a centre and 1 point on a share nine times in ten, but another choice of orbitals often changes a share by 10 to 60% of itself, and typically moves a centre by 0.1 eV, or by 0.3 for an early metal's d and 0.7 for a metal's p."}, "notes": ["Our DFT code projects the states on free atoms' orbitals, made orthogonal by Löwdin's method, and our own script averages over energy, so counts and shares are approximate.", "A shell's centre is the mean energy of the middle 80% of its filled states, over all its element's atoms, and its marks are the means around their 10% and 90% points. Its count includes its share of the bonds, so a formally empty shell has one too.", "What a shell has below the lowest energy that is counted, as in the 2s bands of N, O and F, is left out, so its count can be short.", "Energies are from the Fermi level, and states are counted down to −12 eV, or −17 for Sb 5s. A shell may have gaps between its marks, so its centre is a mean and needn't be a level. Weight in a distant band can pull a mark far out, and the centre too.", "Densities of states are of both spins, and are converged to about 5%, except beside narrow peaks and in dips. Those at the Fermi level are averaged over about 0.1 eV, so beside a steep edge they take in its tail.", "The rest of the states lies in shells that aren't named, such as most elements' outer s, or in no orbital, as between the atoms. Most metals' empty p shells aren't projected on, so their neighbours' counts and shares take in part of that weight.", "The d shell of La is wide enough to take in part of the neighbours' states, so its weight in the filled states and at the Fermi level can be too high.", "The f shell of La is empty in the free atom, so its count is mixed in from other states, and its weight in the filled states and at the Fermi level depends much on the projection.", "These states are calculated without spin–orbit coupling, which would split Sb 5p.", "The remaining notes are on the crystal's structure and ground state.", "r²SCAN+rVV10 can give a metal moments that are too large, or that the real one lacks, and can choose the wrong order."], "structure": {"cell": {"a": 6.796, "b": 17.285, "c": 6.779}, "sites": [["La", "4c", 0, 0.0661, 0.25], ["La", "4c", 0, 0.4176, 0.25], ["La", "8d", 0.25, 0.25, 0], ["Si", "4c", 0, 0.8858, 0.25], ["Sb", "4c", 0, 0.6098, 0.25], ["N", "4c", 0, 0.2792, 0.25]], "relaxed_in": "r²SCAN+rVV10", "starting_structure": "a calculated one from the Alexandria database"}, "values": {"filled_shells": {"La 5d": {"electrons_per_atom": 1.9, "centre_eV": -2.22, "lower_mark_eV": -5.5, "upper_mark_eV": -0.2}, "La 4f": {"electrons_per_atom": 0.2, "centre_eV": -2.04, "lower_mark_eV": -4.0, "upper_mark_eV": -0.3}, "Si 3p": {"electrons_per_atom": 3.1, "centre_eV": -1.59, "lower_mark_eV": -2.4, "upper_mark_eV": -0.9}, "Sb 5s": {"electrons_per_atom": 1.5, "centre_eV": -9.42, "lower_mark_eV": -9.7, "upper_mark_eV": -9.1}, "Sb 5p": {"electrons_per_atom": 3.7, "centre_eV": -2.65, "lower_mark_eV": -3.5, "upper_mark_eV": -1.9}, "N 2p": {"electrons_per_atom": 3.8, "centre_eV": -3.31, "lower_mark_eV": -4.3, "upper_mark_eV": -2.0}}, "states_at_the_fermi_level_per_eV_per_atom": 0.55, "mean_states_per_eV_per_atom_in_ranges_from_the_fermi_level": {"−1.5 to 0 eV": 0.43, "−0.3 to 0 eV": 0.62, "0 to 0.3 eV": 0.7, "0 to 1.5 eV": 1.12}, "shares_at_the_fermi_level_percent": {"La 5d": 77, "La 4f": 8, "Si 3p": 5, "N 2p": 2, "Sb 5p": 2, "the rest": 5}, "states_at_the_fermi_level_per_eV_per_atom_of_its_element": {"La 5d": 0.74, "La 4f": 0.077, "Si 3p": 0.2, "Sb 5s": 0.005, "Sb 5p": 0.067, "N 2p": 0.085}}, "ground_state": {"method": "r²SCAN+rVV10", "program": "our DFT code", "energy_above_hull_meV_per_atom": 76, "magnetic_order": "ferromagnetic"}, "notes_on_the_results": {"notes": ["Within 1.5 eV of the Fermi level the density of states, per eV and atom and averaged over about 0.1 eV, is highest (3.37) at the upper end of that range. Within 1.5 eV of the Fermi level it is lowest (0.090) at −0.70 eV."]}, "run_times": {"this_property": ["Our DFT code, r²SCAN+rVV10 single point with density of states (14 atoms, 6×6×6 k-mesh, 1,210-point k-mesh for the density of states, spin-polarised): 2.7 min on 16 vCPUs (AMD EPYC)."]}}